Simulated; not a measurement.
{"formula": "Hf4Ru5Sn", "space_group": "P4/mmm", "property": "Mössbauer parameters", "of": {"nucleus": "119Sn"}, "method": {"name": "r²SCAN", "program": "dft", "known_error": "In our tests its isomer shifts missed 27 measured ones by 0.12 mm/s on average, and its splittings were typically a quarter off, and too large for tin(II)."}, "notes": ["The parameters are for atoms at rest. Velocities are for the γ ray of 23.87 keV. The splitting has the sign of eQVzz, for the excited level's tabulated quadrupole moment Q of −132 mb (Stone, IAEA, INDC(NDS)-0833, 2021).", "The isomer shift is against CaSnO₃ or SnO₂, from the density at the nucleus by a straight line that is fitted to the measured shifts of 27 sites. How well it ranks similar crystals hasn't been tested.", "Spin–orbit coupling is left out, which can move the gradients at and beside Hf and Sn. In our tests it moved some heavy elements' by next to nothing, and Bi's in Bi₂Se₃ by over half."], "structure": {"cell": {"a": 3.234, "c": 16.016}, "sites": [["Hf", "2g", 0, 0, 0.1005], ["Hf", "2g", 0, 0, 0.3023], ["Ru", "1c", 0.5, 0.5, 0], ["Ru", "2h", 0.5, 0.5, 0.2013], ["Ru", "2h", 0.5, 0.5, 0.4012], ["Sn", "1b", 0, 0, 0.5]], "relaxed_in": "r²SCAN", "starting_structure": "a calculated one from the Alexandria database"}, "values": {"sites": {"Sn": {"isomer_shift_mm_per_s": 1.24, "quadrupole_splitting_mm_per_s": 0.65, "Vzz_1e21_V_per_m2": -7.86, "asymmetry": 0, "Vzz_axis": "along c"}}}, "ground_state": {"method": "r²SCAN", "program": "dft", "energy_above_hull_meV_per_atom": 55, "magnetic_order": "none"}, "notes_on_the_results": {"notes": ["By Löwdin's projections, Sn's valence shell holds 1.21 s and 2.71 p electrons, of which the p orbital along the axis of Vzz holds 0.99 electrons, and the two across it 0.86 each on average. These counts move charge from anions to cations, so they compare only between sites with like neighbours, and to about 0.03 electron. In our tests an imbalance of under 0.2 electron followed the gradient poorly. In a few test crystals an s electron was worth about +3.6 mm/s of shift, and a p electron −0.4."]}, "run_times": {"this_property": ["r²SCAN single point with electric field gradients, 2 runs (10 atoms): 10 s (1,176 k-points) and 18 s (2,352 k-points) on 16 vCPUs (AMD EPYC).", "r²SCAN single point (10 atoms, 512 k-points): 55 s on 4 vCPUs (Intel Xeon).", "Together these used 11 vCPU-minutes."]}}